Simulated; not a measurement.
{"formula": "Sc2Pt2Ga", "space_group": "C2/c", "property": "plasma frequency and Fermi velocity", "method": {"name": "r²SCAN", "program": "The DFT code and BoltzTraP2 26.3.1", "known_error": "In our tests on 28 metals, its plasma frequencies missed the measured ones by 13% in the median and were mostly too high, most of all in the magnets Fe and FeSn, at 1.7 and 2.6 times the measured."}, "notes": ["BoltzTraP2 interpolated the bands from 852 irreducible k-points. The sums over the Fermi surface are at 300 K, without spin–orbit coupling. The plasma frequency is Drude's, unscreened. All electrons are taken to have one mean free path λ, which isn't calculated. Correlations that make electrons heavier are left out."], "values": {"plasma_frequency_eV": 2.9, "rms_fermi_velocity_1e5_m_per_s": 3.25, "resistivity_times_mean_free_path_1e-16_ohm_m2": 21.3, "lowest_plasma_frequency_eV": 2.13, "highest_plasma_frequency_eV": 3.4, "resistivity_times_mean_free_path_along_best_axis_1e-16_ohm_m2": 16.5, "resistivity_times_mean_free_path_along_worst_axis_1e-16_ohm_m2": 31.4}, "structure": {"cell": {"a": 9.579, "b": 5.274, "c": 7.411, "beta": 106.41}, "sites": [["Sc", "8f", 0.1545, 0.145, 0.1506], ["Pt", "8f", 0.1297, 0.3716, 0.4966], ["Ga", "4e", 0, 0.7043, 0.25]], "relaxed_in": "r²SCAN", "starting_structure": "a calculated one from the Alexandria database"}, "ground_state": {"method": "r²SCAN", "program": "dft", "energy_above_hull_meV_per_atom": 76, "magnetic_order": "none"}, "notes_on_the_results": {"notes": ["The plasma frequency is 3.40 eV at 5° from c, 3.04 along b and 2.13 at 5° from the normal to the bc plane, with a root mean square of 2.90. On their own k-mesh, these sums have 0.55 states per eV and atom at the Fermi level.", "The resistivity times λ is 16.5 × 10⁻¹⁶ Ω m² at 6° from c, 20.8 along b and 31.4 at 6° from the normal to the bc plane, with a harmonic mean of 21.3."]}, "run_times": {"this_property": ["r²SCAN single point with band energies, 5 runs (10 atoms, 240 k-points): from 14 s (bands at 113 k-points) to 29 s (bands at 852 k-points) on 16 vCPUs (Intel Xeon), summing to 1.8 min.", "BoltzTraP2, band interpolation and Boltzmann transport, 3 runs (10 atoms, 7 bands): from 2 s (113 irreducible k-points) to 4 s (852 irreducible k-points) on 4 vCPUs (AMD EPYC), summing to 9 s.", "Together these used 30 vCPU-minutes."]}}